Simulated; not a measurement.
{"formula": "Ca2MgAs2", "space_group": "Cmc2_1", "property": "point defect", "of": {"defect": "Mg on Ca's site", "site": ["Ca", "4a", 0, 0.0345, 0]}, "method": {"name": "r²SCAN+rVV10 supercell at one k-point, searched from several starting structures in PBEsol, corrected for its size, and set against HSE06's band edges", "program": "VASP 6.6.1, with our DFT code for the band edges and the permittivity, and pydefect 0.10.1 for the correction"}, "notes": ["Charges from +2 to −2 were calculated, in a supercell of 50 atoms whose images lie 11.0 Å apart. There, at one mean-value k-point, away from Γ, VASP relaxed 19 defect structures with PBEsol, and then, with r²SCAN+rVV10, the best at each charge that the defect held. A relaxation stops, often at its first step in the second functional, once it is predicted to gain under 4 meV more in the first or 8 meV in the second, and that gain is counted. One that runs out of steps may have up to 50 meV left. The size correction (after Kumagai and Oba) uses a static permittivity of 14.3 to 15.1 by axis. Of two sites it is on the one that is lowest at a charge of 0, by 0.34 eV in PBEsol. Its other charges were started only there, and on another site its levels may differ.", "An electron that might trap itself beside it wasn't sought. Only the nearest neighbours are listed, so longer bonds may be left out.", "The remaining notes are on the crystal's structure and ground state.", "The gap in r²SCAN+rVV10 is typically 20 to 30% too narrow, by our tests."], "caution": "Some of these results are doubtful; see the notes after them.", "values": {"host_band_gap_eV": 1.9, "stable_charges": [0], "transition_levels": [], "formation_energy_with_fermi_level_at_valence_band_top_eV": {"0": 0.73}, "formation_energy_with_fermi_level_in_mid_gap_eV": 0.73, "growth_for_these_energies": {"favours_the_defect": "most", "chemical_potentials_from_elements_at_0_K_eV": {"Mg": 0.0, "Ca": -0.66}, "in_equilibrium_with": ["solid CaMg₂As₂ from the Materials Project"]}, "opposite_growth": {"chemical_potentials_from_elements_at_0_K_eV": {"Mg": 0.0, "Ca": -0.57}, "in_equilibrium_with": ["solid Ca₃As₂ from our own calculations"], "adds_to_formation_energy_eV": 0.09}}, "structure": {"cell": {"a": 4.284, "b": 16.198, "c": 7.205}, "sites": [["Ca", "4a", 0, 0.0345, 0], ["Ca", "4a", 0, 0.2013, 0.3364], ["Mg", "4a", 0, 0.4022, 0.157], ["As", "4a", 0, 0.1767, 0.7513], ["As", "4a", 0, 0.4383, 0.7918]], "relaxed_in": "r²SCAN+rVV10", "starting_structure": "a calculated one, made by putting other elements into a structure from the Materials Project or the Crystallography Open Database and relaxing it with the learned potential PET-OMat"}, "ground_state": {"method": "r²SCAN+rVV10", "program": "our DFT code", "energy_above_hull_meV_per_atom": 0, "magnetic_order": "none"}, "notes_on_the_results": {"notes": ["Aligned by the mean electrostatic potential, HSE06's valence-band top lies 0.19 eV below r²SCAN+rVV10's, and its conduction-band bottom 0.12 eV above r²SCAN+rVV10's, whose gap is 1.59 eV with the supercell's settings. Unless it is said below, a deep level stays put while those edges move, so its depth changes by that edge's shift.", "The defect is neutral at every Fermi level, with no level in the gap.", "At a charge of 0, it has 5 As at 2.72 to 3.04 Å and 4 Mg at 3.23 to 3.31 Å, where Ca had 5 As at 2.92 to 3.04 Å and 4 Mg at 3.23 to 3.43 Å.", "With the Fermi level at the valence-band top, the formation energy is 2.08 eV at a charge of +2 and 5.62 eV at −2. By these runs those charges are never stable, and in a larger cell the defect may not keep them."], "on_the_method": {"known_error": "This sort of defect wasn't checked systematically, but donors' levels deeper than 0.1 eV were 0.4 eV from measured ones on average, and anion vacancies' 0.6 eV; formation energies were 0.5 eV off for Schottky and Frenkel pairs, nearly all in halides, and a like calculation of neutral oxygen vacancies was 0.8 eV off."}}, "run_times": {"this_property": ["Our DFT code, r²SCAN single point, 2 runs (10 atoms): 10 s (48 k-points) and 23 s (162 k-points) on 4 vCPUs (AMD EPYC).", "Our DFT code, r²SCAN single point with band energies, 4 runs (10 atoms, 48 k-points): from 9 s (bands at 7 k-points) to 32 s (bands at 67 k-points) on 4 vCPUs (AMD EPYC), summing to 66 s.", "Our DFT code, HSE06 single point with band energies (10 atoms, 48 k-points, bands at 2 k-points): 75 s on 16 vCPUs (AMD EPYC).", "Our DFT code, r²SCAN single point with band energies (10 atoms, 80 k-points, bands at 4 k-points): 14 s on 4 vCPUs (AMD EPYC).", "Our DFT code, r²SCAN DFPT Γ-point phonons, permittivity and Born charges with their ground state (10 atoms, 60 k-points, further k-points of its own for the field's response): 41 s on 16 vCPUs (AMD EPYC).", "pydefect, finite-size charge corrections, 16 runs: 2 to 3 s each on 4 vCPUs, summing to 35 s.", "Its runs, timed or not, include those on the perfect crystal, and any on an element, but not those behind its hull of competing phases."]}}